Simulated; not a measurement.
{"formula": "CdV2O6", "space_group": "C2/m", "property": "Seebeck coefficient against doping and temperature", "of": {"carriers": "holes"}, "method": {"name": "Boltzmann equation at a constant relaxation time, on HSE06's bands with spin–orbit coupling, as our own script fitted them to its levels and r²SCAN's", "program": "The DFT code and BoltzTraP2 26.3.1", "known_error": "In our only tests with gaps over 1 eV in r²SCAN, on three oxides and TiCoSb, whose gaps reach 2.2 eV, it fell short of all 14 measured coefficients, typically by a third."}, "notes": ["BoltzTraP2 interpolated the bands from 334 k-points that symmetry leaves distinct, and misses further points near the edges by about 1 meV.", "Each mass is that of one parabolic band with as many holes and the same conductivity or Seebeck coefficient.", "The values without an axis are for grains of all orientations side by side. In so low a symmetry the axes are the conductivity's principal ones, which are found anew at each doping and temperature.", "While one sign of carrier conducts, the coefficient depends on how the relaxation time changes with energy, and not on its length. The second set of values has scattering in proportion to the density of states, which in doped crystals missed measurements by more, nearly always falling short, and sometimes had the wrong sign.", "Doping only moves the Fermi level in the static crystal's bands, which is crude at 10²¹ per cm³. Phonon drag and polarons are left out, and whether the crystal can be so doped or so heated isn't calculated.", "The remaining notes are on the crystal's structure and ground state.", "In our tests on thirteen oxides of pentavalent V, the gap in r²SCAN was from 13% narrower than the measured one to 30% wider, and more often wider."], "caution": "Some of these results are doubtful; see the notes after them.", "values": {"net_doping_per_cm3": [1e+18, 1e+19, 1e+20, 1e+21], "seebeck_coefficient_microvolt_per_K": {"300 K": [787, 588, 390, 195], "600 K": [841, 642, 444, 245], "900 K": [873, 674, 476, 277]}, "seebeck_coefficient_with_scattering_by_density_of_states_microvolt_per_K": {"300 K": [738, 540, 344, 164], "600 K": [824, 625, 427, 233], "900 K": [867, 669, 471, 274]}, "seebeck_coefficient_by_axis_microvolt_per_K": {"best conducting": {"300 K": [775, 577, 379, 187], "600 K": [832, 634, 436, 238], "900 K": [865, 666, 468, 270]}, "second": {"300 K": [794, 595, 397, 199], "600 K": [842, 644, 446, 247], "900 K": [878, 679, 481, 283]}, "third": {"300 K": [798, 600, 402, 206], "600 K": [852, 654, 455, 256], "900 K": [878, 679, 481, 282]}}, "conductivity_over_relaxation_time_1e18_per_ohm_m_s": {"300 K": [0.0074, 0.074, 0.73, 7.0], "600 K": [0.0056, 0.056, 0.55, 5.3], "900 K": [0.0046, 0.045, 0.45, 4.4]}, "conductivity_over_relaxation_time_by_axis_1e18_per_ohm_m_s": {"best conducting": {"300 K": [0.0096, 0.096, 0.95, 8.7], "600 K": [0.0067, 0.067, 0.67, 6.4], "900 K": [0.0053, 0.053, 0.53, 5.1]}, "second": {"300 K": [0.0079, 0.079, 0.79, 7.7], "600 K": [0.0062, 0.062, 0.61, 5.9], "900 K": [0.0051, 0.051, 0.51, 4.9]}, "third": {"300 K": [0.0046, 0.046, 0.46, 4.5], "600 K": [0.0038, 0.038, 0.38, 3.7], "900 K": [0.0032, 0.032, 0.32, 3.2]}}, "fermi_level_below_the_valence_band_top_eV": {"300 K": [-0.18, -0.12, -0.06, 0.01], "600 K": [-0.41, -0.29, -0.17, -0.04], "900 K": [-0.65, -0.47, -0.29, -0.11]}, "conductivity_mass_in_electron_masses": {"300 K": [3.8, 3.8, 3.9, 4.1], "600 K": [5.1, 5.1, 5.1, 5.3], "900 K": [6.2, 6.2, 6.2, 6.4]}, "seebeck_mass_in_electron_masses": {"300 K": [9.7, 9.7, 9.6, 9.2], "600 K": [7.3, 7.4, 7.3, 7.0], "900 K": [6.3, 6.3, 6.3, 6.1]}, "highest_power_factor_over_relaxation_time_1e10_W_per_m_K2_s": {"300 K": 27, "600 K": 32, "900 K": 34}, "doping_at_that_power_factor_per_cm3": {"300 K": 1e+21, "600 K": 1e+21, "900 K": 1e+21}, "seebeck_coefficient_at_that_power_factor_microvolt_per_K": {"300 K": 195, "600 K": 245, "900 K": 277}, "gap_of_these_bands_eV": 4.14}, "structure": {"cell": {"a": 9.895, "b": 3.593, "c": 7.074, "beta": 102.87}, "sites": [["Cd", "2a", 0, 0, 0], ["V", "4i", 0.2346, 0, 0.674], ["O", "4i", 0.0844, 0, 0.7325], ["O", "4i", 0.2477, 0, 0.3963], ["O", "4i", 0.3605, 0, 0.8777]], "relaxed_in": "r²SCAN", "starting_structure": "a calculated one from the Materials Project"}, "ground_state": {"method": "r²SCAN", "program": "dft", "energy_above_hull_meV_per_atom": 0, "magnetic_order": "none"}, "notes_on_the_results": {"notes": ["The bands are r²SCAN's, corrected by a fit to HSE06's own levels at 58 k-points. Near the edges the fit misses a point that is left out of it by about 4 meV, on average.", "The bands have a gap of 4.14 eV, against a gap of 2.92 eV in r²SCAN with spin–orbit coupling.", "Within 0.3 eV of their top, the valence bands have maxima at the zone-boundary point k = (0.5, 0.5, 0) (2 valleys), at a point near k = (0.99, 0.21, 0) (2 valleys, 0.17 eV lower) and at a point near k = (0.01, 0.19, −0.5) (2 valleys, 0.21 eV lower). Here k is in the reciprocal axes of the conventional cell. Valleys with a barrier of under 15 meV between them count as one.", "The highest power factor is sought among the dopings of 10¹⁷ to 10²¹ per cm³ that give the coefficient the carriers' own sign, and leave the Fermi level within 0.5 eV of the gap. At 300, 600 and 900 K it is still rising at one of those limits."]}, "run_times": {"this_property": ["r²SCAN+SOC single point with band energies, 5 runs (9 atoms, 100 k-points): from 5 s (bands at 20 k-points) to 27 s (bands at 125 k-points) on 16 vCPUs, summing to 74 s.", "Gaussian-process model of a hybrid's correction to the bands, 3 runs: 2 s each on 4 vCPUs (Intel Xeon), summing to 6 s.", "HSE06+SOC single point with band energies, 2 runs (9 atoms, 36 k-points, light settings): 26 s (bands at 20 k-points) and 39 s (bands at 25 k-points) on 16 vCPUs (AMD EPYC).", "BoltzTraP2, band interpolation and Boltzmann transport (9 atoms, 10 bands, 334 irreducible k-points): 5 s on 4 vCPUs (Intel Xeon).", "BoltzTraP2, band interpolation and search for valleys (9 atoms, 10 bands, 334 irreducible k-points): 2 s on 4 vCPUs (Intel Xeon).", "Together these used 38 vCPU-minutes."]}}